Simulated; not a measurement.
{"formula": "Sn3GeO5", "space_group": "P2_1", "property": "lattice thermal conductivity", "of": {"temperature_K": 300}, "method": {"name": "the phonons' Boltzmann equation with three-phonon, four-phonon and isotope scattering, and wave-like tunnelling between branches, on forces from r²SCAN", "program": "The DFT code, phono3py 4.13 and FourPhonon 1.3, with our own scripts for the force constants", "known_error": "In our tests near 300 K, some in PBEsol, crystals that were too anharmonic for this method or had imaginary modes came out at 0.3 to 4 times the measured value."}, "notes": ["The crystal is taken as perfectly ordered, and any mixing of its elements on one kind of site, as in a solid solution, would usually lower the conductivity, and greatly if their masses differ widely.", "An element's sites are numbered in the order in which the structure lists them.", "Wavevectors q are in the reciprocal axes of the conventional cell.", "The values leave out spin–orbit coupling.", "The remaining notes are on the crystal's structure and ground state.", "The gap in r²SCAN is typically 20 to 30% too narrow, by our tests."], "caution": "Some of these results are doubtful; see the notes after them.", "structure": {"cell": {"a": 5.392, "b": 10.031, "c": 5.498, "beta": 93.49}, "sites": [["Sn", "2a", 0.0002, 0, 0.0042], ["Sn", "2a", 0.0592, 0.7475, 0.5074], ["Sn", "2a", 0.4724, 0.2474, 0.0554], ["Ge", "2a", 0.4535, 0.0237, 0.5594], ["O", "2a", 0.1711, 0.6674, 0.8574], ["O", "2a", 0.2388, 0.5762, 0.3614], ["O", "2a", 0.2818, 0.0888, 0.799], ["O", "2a", 0.3212, 0.094, 0.2869], ["O", "2a", 0.4235, 0.8492, 0.5583]], "relaxed_in": "r²SCAN", "starting_structure": "a calculated one from the Open Quantum Materials Database"}, "values": {"conductivity_W_per_m_K": null}, "ground_state": {"method": "r²SCAN", "program": "dft", "energy_above_hull_meV_per_atom": 90, "magnetic_order": "none"}, "notes_on_the_results": {"notes": ["The conductivity isn't settled, since at 300 K the calculated widths of its phonons are on average 9.6% of their frequencies, and we trust this perturbation theory only up to 8%. Without four-phonon scattering, whose calculated rates are unsure once they are so high, the mean width would be 5.9%. The fitted force constants give no imaginary phonon.", "The solution itself came to 0.75 W/(m K), as a mean over directions. That and the figures below may be far off, and count as no values. In our tests, crystals that were too anharmonic mostly came out at 0.4 to 0.9 times their measured conductivities, but CuI at 4 times. The force constants were fitted to the forces in 142 randomly displaced supercells, with Born charges found by perturbation theory with r²SCAN.", "By direction, the solution came to 0.69 W/(m K) along a, 0.69 along b and 0.86 along c, and its principal values are 0.68, 0.69 and 0.89. The lowest lies 16° from a.", "The heat capacity is 2.05 MJ/(m³ K). In displacements as large as classical thermal motion's, the cubic forces are 17% of the harmonic ones. The strongest bonds set that figure, which says little of a loosely held atom. Over all the modes, most of which carry little heat, the phonons' widths are on average 9.6% of their frequencies, and would be 5.9% without four-phonon scattering. Four-phonon collisions make 20% of the scattering of those that carry the heat.", "Half of the heat is carried by phonons below 48 cm⁻¹, and nine tenths below 383, in a spectrum that reaches 758 and whose widest gap runs from 578 to 642. Half is carried by free paths of over 1.8 nm, in modes that hold 1.6% of the heat capacity. Half is carried by phonons that are faster than 1.7 km/s, and half by those that live longer than 1.5 ps. These medians follow whichever modes still carry the heat, so more scattering can raise them.", "By frequency, in steps of 100 cm⁻¹ from zero, the shares of the heat are 66, 13, 7, 4, 4 and 4%, with 2% above 600. By branch, counted from the lowest at each wavevector, the first 6 carry 11, 21, 19, 3, 3 and 2%, and the other 48 together 43%.", "These are the 8 modes with the largest shares of the heat on this mesh of 405 wavevectors, each with its number of equivalent wavevectors, its frequency, speed and lifetime, and their joint share: branch 3 at q = (0, 1/5, 0), ×2, 21 cm⁻¹, 3.0 km/s, 27 ps, 7.9%; branch 2 at q = (1/9, 0, 0), ×2, 18 cm⁻¹, 2.6 km/s, 27 ps, 5.7%; branch 2 at q = (0, 1/5, 1/9), ×4, 21 cm⁻¹, 2.3 km/s, 12 ps, 3.6%; branch 2 at q = (0, 0, 1/9), ×2, 14 cm⁻¹, 2.1 km/s, 21 ps, 2.8%; branch 3 at q = (0, 0, 1/9), ×2, 27 cm⁻¹, 3.6 km/s, 6.7 ps, 2.8%; branch 1 at q = (0, 1/5, 0), ×2, 11 cm⁻¹, 1.9 km/s, 20 ps, 2.2%; branch 3 at q = (0, 1/5, 1/9), ×4, 32 cm⁻¹, 3.0 km/s, 3.5 ps, 1.7%; branch 1 at q = (1/9, 1/5, 0), ×4, 16 cm⁻¹, 1.9 km/s, 7.4 ps, 1.5%. The modes nearest Γ also stand for the longer waves that the mesh misses, so their shares, and those of the lowest frequencies, depend on the mesh. The four-phonon rates are sampled at random, so the lifetime and share of a mode that is scattered mostly that way can be far off.", "It would be 24% higher without four-phonon scattering, the same with one isotope of each element, and the same by relaxation times, which treat every collision as resisting the flow. Tunnelling between modes gives 47% of it, or 0.35 W/(m K), which is left out of the shares of the heat above. Our own correction for the longest sound waves, which phono3py's mesh samples poorly, gives 8% of the conductivity. In grains of 100 nm, whose walls scatter every phonon, it is 0.70 W/(m K), or 93% as much. That includes 0.36 W/(m K) of tunnelling, which was calculated again with the walls' scattering added to the modes' widths. Of the heat in those grains, tunnelling aside, half is carried below 61 cm⁻¹ and nine tenths below 420, and the lowest three branches carry 42%. With tunnelling, the conductivity within such a grain is 0.64 W/(m K) along a, 0.62 along b and 0.83 along c. Tunnelling isn't calculated again for the mean values without four-phonon scattering and with one isotope of each element, but is held at 0.35 W/(m K).", "By the fitted force constants, the lowest optical mode at Γ is 34 cm⁻¹, with 86% of its kinetic energy on Sn (46% on Sn1 and 20% on Sn3); and the lowest mode of the waves that double the cell, at q = (1/2, 0, 1/2), is 23 cm⁻¹, with 98% of its kinetic energy on Sn (79% on Sn1 and 11% on Sn3). Under 40 cm⁻¹ the fit can be off by tens of cm⁻¹, and can hide a weak instability. A mode can be low because its atoms are heavy, so these shares needn't show which atom is held most loosely.", "At 300 K its phonons are strongly damped. Heat then also shifts their frequencies, which is left out, and can change the value by a third or more.", "A separate calculation of its harmonic spectrum, by frozen waves, found no imaginary mode at its own wavevectors."]}, "run_times": {"this_property": ["Drawing of randomly displaced supercells: 3 s on 4 vCPUs (AMD EPYC).", "r²SCAN single point, 146 runs: from 7 s (54 atoms, 6 k-points) to 33 s (90 atoms, 2×2×2 k-mesh) on 16 vCPUs (AMD EPYC), summing to 41 min.", "r²SCAN DFPT permittivity and Born charges with their ground state (18 atoms, 60 k-points, further k-points of its own for the field's response): 32 s on 16 vCPUs (AMD EPYC).", "phono3py and FourPhonon, phonon Boltzmann transport with three-phonon scattering and randomly sampled four-phonon processes, after a fit of force constants to given forces (18 atoms, 405 three-phonon q-points): 8.2 min on 16 vCPUs (AMD EPYC).", "Together these used 13 vCPU-hours."]}}